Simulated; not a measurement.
{"formula": "SmTiO3Cl", "space_group": "C2/m", "property": "refractive index and optical absorption", "method": {"name": "r²SCAN by independent particles, moved to HSE06's gap, without excitons, local fields, phonons or spin–orbit coupling", "program": "our DFT code"}, "notes": ["The 4f electrons of Sm are held in the core, so every transition from or to them is missing, and the real crystal can absorb light below these onsets.", "The onsets share the error of HSE06's gap. In our tests on 35 oxides of early transition metals to which it gave over 4 eV, HSE06's gap was always wider than the measured one, mostly an edge of absorption, by 1.0 eV on average.", "Coordinates of k are in the reciprocal axes of the conventional cell.", "The remaining notes are on the crystal's structure and ground state.", "Sm is calculated as trivalent, with its 4f electrons held in the core, so their moment and levels are left out. Its PAW file is pslibrary's, regenerated with an added f projector that was set by agreement with VASP.", "The gap in r²SCAN is usually too narrow, but the 4f levels that are left out, above all Pr's and Tb's, can really lie inside a wide gap, and make the real one narrower still."], "structure": {"cell": {"a": 9.767, "b": 3.945, "c": 10.098, "beta": 106.68}, "sites": [["Sm", "4i", 0.22, 0, 0.2055], ["Ti", "4i", 0.3794, 0, 0.5659], ["O", "4i", 0.1682, 0, 0.4385], ["O", "4i", 0.3519, 0, 0.7408], ["O", "4i", 0.4235, 0, 0.3793], ["Cl", "4i", 0.1124, 0, 0.9033]], "relaxed_in": "r²SCAN", "starting_structure": "a measured one from the Crystallography Open Database"}, "values": {"refractive_index_at_long_wavelengths": 2.01, "electronic_permittivity": 4.06, "refractive_index_at_589_nm": 2.06, "refractive_index_at_589_nm_by_polarisation": {"at 42° from c": 2.04, "along b": 2.05, "at 26° from a": 2.09}, "birefringence_at_long_wavelengths": 0.04, "birefringence_at_589_nm": 0.046, "abbe_number": 31, "onset_of_direct_absorption_at_1_per_μm_eV": 5.0, "onset_above_band_gap_eV": 0.02, "onset_of_direct_absorption_at_10_per_μm_eV": 5.37, "direct_absorption_at_589_nm_per_μm": 0, "efficiency_of_an_ideal_solar_cell_0.5_μm_thick_by_direct_absorption_percent": 0.0}, "ground_state": {"method": "r²SCAN", "program": "our DFT code", "energy_above_hull_meV_per_atom": 0, "magnetic_order_without_4f_moments": "none"}, "notes_on_the_results": {"notes": ["Every transition is moved up by 1.23 eV, which makes the least direct gap 5.00 eV, as in HSE06. The band gap in HSE06 is 4.98 eV, and without phonons nothing is absorbed between the two.", "The transition across r²SCAN's least direct gap, at the zone-boundary point k = (1, 0, 0), is weak: its Kane energy 2|p|²/m is 0.49 eV, as a mean over polarisations. The first transition at that point whose mean Kane energy is 1 eV or more lies 1.50 eV higher.", "Some polarisation reaches 1 per μm at 5.00 eV, and at 5.32 eV all of them do, a spread of 0.32 eV. The first polarisation lies along b and the last nearly perpendicular to the bc plane, 90° apart.", "Up to 12 eV, the mean ε₂, smoothed, has peaks of 4.2 at 5.9 eV and 6.5 at 9.2 eV."], "on_the_method": {"known_error": "We have no test with 4f electrons held in the core, and in our tests on 54 other crystals with direct gaps over 1.2 eV, it missed the refractive index measured below the gap by 3% on average."}}, "run_times": {"this_property": ["Our DFT code, HSE06 single point with band energies (12 atoms, 30 k-points, bands at 5 k-points): 37 s on 16 vCPUs (AMD EPYC).", "Our DFT code, r²SCAN single point with independent-particle optics, 2 runs (12 atoms, 98 k-points): 17 s (1 k-point for the optics, 43 empty bands) and 3.0 min (60 empty bands) on 4 vCPUs (AMD EPYC).", "Together these used 23 vCPU-minutes."]}}